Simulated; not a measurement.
{"formula": "FrTbO2", "space_group": "P6_3/mmc", "property": "refractive index and optical absorption", "method": {"name": "r²SCAN by independent particles, moved to HSE06's gap, without excitons, local fields, phonons or spin–orbit coupling", "program": "our DFT code", "known_error": "We have no test with 4f electrons held in the core, and in our tests on 54 other crystals with direct gaps over 1.2 eV, it missed the refractive index measured below the gap by 3% on average."}, "notes": ["The 4f electrons of Tb are held in the core, so every transition from or to them is missing, and the real crystal can absorb light below these onsets.", "The onsets share the error of HSE06's gap. In our tests on six semiconductors with 4f electrons in the core, HSE06's gap was narrower than the measured one, mostly an edge of absorption, by 0.35 eV on average and by up to 0.6.", "The remaining notes are on the crystal's structure and ground state.", "Nearly all the compounds of Fr from which the hull is built are copies of like elements' compounds, so a missing competing phase is likelier than usual.", "Tb is calculated as trivalent, with its 4f electrons held in the core, so their moment and levels are left out. Its PAW file is pslibrary's, regenerated with an added f projector that was set by agreement with VASP.", "Tb's filled 4f level can really lie above the anions' bands, and narrow the gap greatly.", "The gap in r²SCAN is usually too narrow, unless a real 4f level lies inside it.", "The ground state's values with spin–orbit coupling are our DFT code's without it, plus the changes that VASP finds in r²SCAN, since our DFT code can't add it with our PAW files that hold 4f electrons in the core."], "caution": "Some of these results are doubtful; see the notes after them.", "values": {"refractive_index_at_long_wavelengths": 1.98, "electronic_permittivity": 3.92, "refractive_index_at_589_nm": 2.02, "refractive_index_at_589_nm_by_polarisation": {"across c": 2.04, "along c": 1.97}, "birefringence_at_long_wavelengths": 0.071, "birefringence_at_589_nm": 0.071, "abbe_number": 35, "onset_of_direct_absorption_at_1_per_μm_eV": 4.28, "onset_above_band_gap_eV": 0.33, "onset_of_direct_absorption_at_10_per_μm_eV": 5.33, "direct_absorption_at_589_nm_per_μm": 0, "efficiency_of_an_ideal_solar_cell_0.5_μm_thick_by_direct_absorption_percent": 0.0}, "structure": {"cell": {"a": 3.591, "c": 13.923}, "sites": [["Fr", "2c", "1/3", "2/3", 0.25], ["Tb", "2a", 0, 0, 0], ["O", "4f", "1/3", "2/3", 0.5801]], "relaxed_in": "r²SCAN", "starting_structure": "a guess, made by putting other elements into another crystal's structure, with its cell estimated from like compounds, by learned potentials and a fit to DFT's volumes"}, "ground_state": {"method": "r²SCAN", "program": "our DFT code", "energy_above_hull_meV_per_atom": 24, "magnetic_order_without_4f_moments": "none"}, "notes_on_the_results": {"notes": ["Every transition is moved up by 0.81 eV, which makes the least direct gap 4.22 eV, as in HSE06. The band gap in HSE06 is 3.95 eV, and without phonons nothing is absorbed between the two.", "The transition across r²SCAN's least direct gap, at M, is weak: its Kane energy 2|p|²/m is 0.54 eV, as a mean over polarisations (0.00 across c and 1.6 along c). The first transition at that point whose mean Kane energy is 1 eV or more lies 1.64 eV higher.", "Some polarisation reaches 1 per μm at 4.22 eV, and at 4.64 eV all of them do, a spread of 0.42 eV. By axis, it is first reached at 4.64 eV across c and 4.22 eV along c.", "Up to 11 eV, the mean ε₂, smoothed by 0.1 eV, has peaks of 4.2 at 7.4 eV and 4.4 at 9.5 eV.", "Spin–orbit coupling, which is left out, narrows the least direct gap by an estimated 0.08 eV, and may move the onsets by as much."]}, "run_times": {"this_property": ["Our DFT code, HSE06 single point with band energies (8 atoms, 54 k-points, bands at 3 k-points): 2.1 min on 16 vCPUs (Intel Xeon).", "Our DFT code, r²SCAN single point with independent-particle optics, 2 runs (8 atoms, 128 k-points): 15 s (1 k-point for the optics, 25 empty bands) and 6.4 min (41 empty bands, k·p interpolation between the k-points) on 4 vCPUs (Intel Xeon).", "Together these used 60 vCPU-minutes."]}}